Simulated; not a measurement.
{"film": "amorphous In–Ga–Zn oxide (In:Ga:Zn = 5:1:3)", "defect": "one added H", "series": "Added H atoms in amorphous In–Ga–Zn oxide (In:Ga:Zn = 5:1:3), from site to site", "method": "Plane-wave PAW DFT in our DFT code, at the one k-point (¼, ¼, ¼) and at the film's own fixed lattice. r²SCAN found the structures, with the middle of a smooth cutoff at 330 eV in the searches and then at 540 eV. HSE06, DD-PBE0 and HISS are single points at those structures, at 510 eV. DD-PBE0 has 1/ε∞ = 0.255 of exact exchange, by the film's calculated ε∞, and HISS is a double range-separated hybrid. An even number of electrons was relaxed without spin, and then tested for a lower magnetic state in r²SCAN, but in the hybrids only at saddles with a narrow gap. \"HSE06, relaxed\" is no single point, but has each structure converged again in HSE06. At each charge DFT relaxed starting structures about the site, and for a full shell that stayed there a learned potential proposed more. The lowest form at the site was taken, which needn't be the lowest in the cell. Where hops were searched, it then settled, step by step, into any lower minimum that it reaches with its electrons kept, either over less than 0.2 eV or, if that minimum is no hop away, by a way no higher than its lowest hop. Values are for the settled form unless they say otherwise. H was searched throughout one sphere, of radius 3.5 Å about an O, so its forms lie at different places. At +1 it's a hydroxyl. At −1 it was searched as H⁻ on metal, and separately as a hydroxyl beside two electrons that metals trap within 4.2 Å of the H, and a level takes the lower of those in each method unless it says otherwise. That second search mostly began by drawing two metals together as the O between them made way. It had no learned potential, hops or settling, so how fast its form arises is unknown, and charge 0 wasn't started from it. A formation energy has the Fermi level at the conduction edge, counts O from ½O₂ and H from ½H₂ at rest, and has Kumagai and Oba's correction for a charge's images. A level (q/q′) is the Fermi level at which those charges tie. Levels are counted from the same method's conduction edge in the perfect cell, with its atoms at rest, so a negative one is in the gap and a positive one in the band. That edge is at Γ, from a 2×2×2 mesh. Electrons that spread over more than a quarter of the atoms are the band's, and give no value. Atoms' shares and charges, lengths and harmonic wavenumbers are r²SCAN's. A free energy adds the ideal gas and three modes for each atom that comes or goes, and no other change in the film's vibrations or edges. To see whether the glass itself had relaxed, each full shell's form was undone, with any missing O put back in the best of up to 25 holes. A form one hop away wasn't, and may include such a gain. It's the end of one of the lowest few hops, and others may end lower. In, Ga and Zn count as bonded to O within 2.65, 2.35 and 2.5 Å, and to H within 2.45, 2.2 and 2.25. A bond to O is broken or made if it passes that by 0.15 Å on both sides. Coordinates are in Å from the O, the vacant site, the H or the middle of two H.", "film's_making": "The film is modelled by 6 cubic, periodic and stoichiometric cells of 168 atoms, with no surface and no hydrogen of their own. A learned potential cooled each from a melt, at 10 K/ps from 1,900 to 700 K, at no pressure. 2 more of this film's cells were dropped for beginning to crystallise. r²SCAN relaxed the cells to zero pressure, though a cube keeps a shear stress of about 1 GPa, and aged them: it put a vacancy (neutral, and +2) or a proton at each O, or a hydride beside each metal atom, relaxed, undid that and relaxed again, and kept any form that was over 0.04 eV lower with no O–O or metal–metal bond. A wider search can still find lower ones. A sputtered or ALD film isn't made so, and its structure may differ.", "known_errors": "At 34 sites r²SCAN's search was repeated with twice the effort and another seed. Of their 60 forms, 49 kept their energy within 0.05 eV. Seven came out lower, by up to 0.4 eV (about 30% of r²SCAN's gap), and four higher, by up to 0.75. Forms in five compositions were relaxed again in cells eight times as large, in r²SCAN at the lower cutoff and with no new search. Some bare vacancies then gave their electrons to the band, and fell by 0.4 to 1.5 eV (30% of r²SCAN's gap or more), so the small cell can hold forms that a film wouldn't. They were all three neutral ones whose filled level lay within 0.3 eV of the conduction edge, three of 13 from there to 0.7, and seven of nine at +1 within 0.6, but none of 13 deeper forms. With electrons kept at the defect, 39 levels moved by 0.05 eV (root mean square; 4% of that gap), and 81 formation energies by 0.06, but 20 others, in which more than five atoms move over 0.5 Å, by 0.18 (15%). At the same structures, 16 r²SCAN levels differed in VASP by 0.04 eV, and 40 formation energies by 0.07 (root mean squares; 3 and 5% of the gap). From each method's conduction edge, 29 levels lay on average 0.57 eV higher in r²SCAN than in the RPA with G₀W₀'s edge, and 0.40 higher in HSE06 (19 and 14% of G₀W₀'s gap). DD-PBE0's and HISS's differed from the RPA's by 2 and 5% of it (root mean squares), though their gaps are 17% wider. Those tests were made before the hydroxyl was searched at −1. With about twice the starts its energy stayed within 0.05 eV at 17 of 24 sites, fell at six, by up to 0.3 eV (about 25% of r²SCAN's gap), and rose at one, by 0.4. A site then also starts from the whole cell's other minima, which lowered about one in eight, by a median of 0.3 eV and up to 1.2. Others may be missed by as much. In cells eight times as large, 20 forms with two electrons trapped beside one H were relaxed again too. Five of the nine whose filled level lay over r²SCAN's conduction edge or within 0.3 eV of it gave them to the band, but none of 11 deeper ones. With their electrons kept, their levels moved by 0.05 eV (root mean square; 3% of r²SCAN's gap). With the hydroxyl, 13 r²SCAN levels differed in VASP by 0.02 eV (2% of the gap), and 11 lay on average 0.57 eV over the RPA's, HSE06's 0.36 over, DD-PBE0's 0.04 under and HISS's 0.06 over (19, 12, 1 and 2% of G₀W₀'s gap). The correction for images puts its whole charge at the H, which by a model of two point charges lowers its level by about 0.02 eV.", "lab_check": "We found no measured thermodynamic level or formation energy of this defect in an amorphous film, so those and their trends with composition are unchecked. r²SCAN and HSE06 make H a shallow donor in crystalline ZnO, In₂O₃ and β-Ga₂O₃, as H or muonium is observed to be, while DD-PBE0 and HISS put its (+1/−1) level 0.3 eV under β-Ga₂O₃'s conduction edge. In dense amorphous InGaZnO₄ each method makes the lowest H⁺ stabler than the lowest H⁻ up to the conduction edge, in all eight cells, and in HSE06 no neutral atom was stable at any of 58 sites, as measured carriers and muons imply. A hydroxyl beside two trapped electrons, which was searched after that check, is stabler than the cell's lowest H⁺ at the edge in one of them in DD-PBE0 and HISS, and in none in r²SCAN or HSE06. With no bar set, H⁻'s filled level there (at the 50 or so sites where it stood out from the valence band) was on average 27% shallower in HSE06 than a measured state that grows with H but may be OH's, and 3 to 6% deeper in HISS and DD-PBE0. Five of hydrogen's harmonic wavenumbers in crystalline ZnO and In₂O₃ were 5.3% from measured ones in r²SCAN (root mean square, with the stretches' anharmonicity taken out), which just misses our bar of 5%. HSE06's gap of amorphous InGaZnO₄ is 21% under measured ones, and DD-PBE0's and HISS's are 8 to 9% over.", "cell": {"atoms": "In40 Ga8 Zn24 O96", "side_Å": 12.97, "film's_density_g/cm³": 6.31}, "site": "cell 2, site 151, an O that was chosen at random, apart from its cell's others", "cell's_gap_eV": {"r²SCAN": 1.18, "HSE06": 2.23, "DD-PBE0": 2.97, "HISS": 3.12, "HSE06, relaxed": 2.28}, "calculated_static_permittivity_in_the_correction": 14.3, "charges": [{"charge": "+1", "starting_structures": "59, of which 15 went to another place or bonding", "hydrogen_is": "a hydroxyl", "hydrogen": [{"nearest_O_Å": 0.966, "next_O_Å": 2.49, "between_those_O_Å": 3.29, "nearest_O's_metals": "Ga at 1.90 Å (4 O), Zn at 1.99 Å (4 O)", "Bader_charge_e": 0.59}], "from_the_chosen_site_Å": 3.28, "film's_change": {"furthest_move": "Zn by 1.75 Å", "move_over_0.5_Å": "1 Zn and 1 O", "bonds_broken": "2 Zn–O", "bonds_made": "2 Zn–O"}, "atoms_within_3.5_Å_xyz": "H 0.00 0.00 0.00; O 0.23 0.33 -0.88; Ga 0.83 2.12 -0.86; O -0.07 -2.11 1.31; O -0.15 0.90 2.34; Zn -0.95 -0.42 -2.31; Zn 0.96 -0.76 2.26; Zn -2.08 1.27 1.97; O -1.89 -1.94 -1.68; O 1.82 2.56 0.60; O 2.70 -0.95 1.49; O 1.88 -2.34 -1.19; Ga 0.74 -3.16 0.03; O -0.76 3.00 -0.99; O -2.84 -0.54 1.75; Zn -2.99 -1.58 -0.11; Ga 3.19 -1.34 -0.22", "H's_wavenumbers_cm⁻¹": [3721, 902, 506], "formation_energy_eV": {"r²SCAN": -1.15, "HSE06": -1.01, "DD-PBE0": -0.69, "HISS": -0.63, "HSE06, relaxed": -0.98}, "of_which_the_images'_correction_in_r²SCAN_eV": 0.07, "to_add_for_a_free_energy_eV": {"for its H, against 0.05 bar of H₂": {"100 °C": 0.43}}}, {"charge": "0", "searched_without": "any start from the hydroxyl beside trapped electrons, which with one electron may be a form too, and the lowest", "starting_structures": "2, of which 2 gave electrons to the conduction band", "no_form": "r²SCAN found none here, and the hybrids weren't tried."}, {"charge": "−1", "searched_as": "H⁻ on metal", "starting_structures": "45, of which 8 went to another place or bonding and 10 gave electrons to the conduction band", "hydrogen_is": "H on metal", "hydrogen": [{"nearest_O_Å": 2.441, "its_metals": "Zn at 1.68 Å (4 O), Zn at 1.76 Å (4 O), Zn at 1.94 Å (4 O)", "Bader_charge_e": -0.43}], "from_the_chosen_site_Å": 2.22, "film's_change": {"furthest_move": "O by 0.53 Å", "move_over_0.5_Å": "1 O", "bonds_made": "1 In–O"}, "atoms_within_3.5_Å_xyz": "H 0.00 0.00 0.00; Zn 1.07 0.16 1.29; Zn -0.88 -1.47 0.40; Zn 1.04 -0.30 -1.61; O 2.39 0.41 -0.32; O -0.08 -2.01 -1.47; O -1.52 2.00 -0.37; O -0.70 -0.60 2.41; O -2.62 -0.56 0.30; O 0.41 1.04 -2.92; O 1.97 -1.88 1.75; In -0.26 2.75 -1.78; In -2.93 0.70 -1.43; O 1.31 3.15 -0.41", "H's_wavenumbers_cm⁻¹": [1360, 1150, 825], "highest_filled_Kohn–Sham_level_with_over_8%_on_H,_where_near_or_over_the_valence_edge_eV": {"r²SCAN": -0.39, "HSE06": -1.27, "DD-PBE0": -1.99, "HISS": -2.01, "HSE06, relaxed": -1.36}, "formation_energy_eV": {"r²SCAN": 1.64, "HSE06": 1.59, "DD-PBE0": 1.27, "HISS": 1.31, "HSE06, relaxed": 1.53}, "of_which_the_images'_correction_in_r²SCAN_eV": 0.1, "to_add_for_a_free_energy_eV": {"for its H, against 0.05 bar of H₂": {"100 °C": 0.32, "250 °C": 0.45}}}, {"charge": "−1", "searched_as": "a hydroxyl beside two trapped electrons", "starting_structures": "95, of which 66 gave electrons to the conduction band, 4 trapped their charge elsewhere in the film and 7 went to another place or bonding", "hydrogen_is": "a hydroxyl", "hydrogen": [{"nearest_O_Å": 1.007, "next_O_Å": 1.57, "between_those_O_Å": 2.55, "nearest_O's_metals": "Zn at 1.91 Å (4 O), Zn at 1.97 Å (4 O), Zn at 2.12 Å (5 O)", "Bader_charge_e": 0.64}], "trapped_electrons": {"of_the_highest_filled_level": "In with 3 O has 21% (and gains 0.72 e), In with 5 O has 14% (and gains 0.46 e)", "closest_of_those_metals": "In–In at 2.84 Å, against 3.76 in the perfect film"}, "from_the_chosen_site_Å": 3.1, "film's_change": {"furthest_move": "O by 2.16 Å", "move_over_0.5_Å": "2 O, 1 In and 1 Zn", "bonds_broken": "4 In–O", "bonds_made": "1 In–O and 2 Zn–O"}, "atoms_within_3.5_Å_xyz": "H 0.00 0.00 0.00; O 0.60 -0.81 0.04; O -0.96 1.15 -0.49; O -2.08 -1.41 0.14; Zn -0.44 -2.49 0.02; Zn 2.27 -0.74 0.96; Zn 1.53 -1.09 -1.84; In 0.14 1.97 -2.06; In -2.39 -0.16 -1.62; Ga -1.63 2.32 0.82; O 1.79 2.28 -0.70; O 3.14 -0.36 -0.75; O 0.90 0.26 -3.14; O 0.45 -2.87 -1.74; O -2.61 1.14 1.85; In -2.30 -0.98 2.42", "H's_wavenumbers_cm⁻¹": [2861, 1127, 1062], "trapped_electrons'_Kohn–Sham_level_eV": {"r²SCAN": -0.46, "HSE06": -1.07, "DD-PBE0": -1.76, "HISS": -1.63, "HSE06, relaxed": -1.14}, "formation_energy_eV": {"r²SCAN": 0.92, "HSE06": 0.72, "DD-PBE0": 0.4, "HISS": 0.45, "HSE06, relaxed": 0.69}, "of_which_the_images'_correction_in_r²SCAN_eV": 0.08, "to_add_for_a_free_energy_eV": {"for its H, against 0.05 bar of H₂": {"100 °C": 0.43}}, "relaxed_at_+1,_in_r²SCAN_at_the_lower_cutoff": {"over_the_form_given_at_+1_eV": 1.32, "film's_furthest_atom_from_its_first_place_Å": 2.05}}], "level_(+1/−1)_from_the_conduction_edge_eV": {"r²SCAN": 1.04, "HSE06": 0.87, "DD-PBE0": 0.55, "HISS": 0.54, "HSE06, relaxed": 0.83}, "that_level_with_each_form_at_−1_eV": {"searched as H⁻ on metal": {"r²SCAN": 1.4, "HSE06": 1.3, "DD-PBE0": 0.98, "HISS": 0.97, "HSE06, relaxed": 1.26}, "searched as a hydroxyl beside two trapped electrons": {"r²SCAN": 1.04, "HSE06": 0.87, "DD-PBE0": 0.55, "HISS": 0.54, "HSE06, relaxed": 0.83}}, "stable_charge_at_the_conduction_edge,_before_any_hop": {"r²SCAN": "+1", "HSE06": "+1", "DD-PBE0": "+1", "HISS": "+1", "HSE06, relaxed": "+1"}, "those_methods_agree_on_it": true, "notes": ["At charge +1, the film doesn't go back once the defect is undone, but in r²SCAN stays 0.32 eV over where it began.", "In the second form at −1, the film doesn't go back once the defect is undone, but in r²SCAN stays 2.14 eV over where it began."], "note_on_the_runs": "A run of rough relaxations has up to four, with the time of all and the steps of the longest.", "run_times": ["rough r²SCAN relaxations of a search, in our DFT code, 32 runs (168 to 169 atoms): 31 to 654 s each on 8 vCPUs (AMD EPYC, Intel Xeon).", "relaxations with a learned potential, and not DFT, 2 runs (169 atoms): 8 s each on one shared H100.", "r²SCAN relaxation and single point, in our DFT code, 6 runs (168 to 169 atoms): 196 to 330 s each on 8 vCPUs (AMD EPYC, Intel Xeon).", "single points in HSE06, DD-PBE0, HISS, with the search for lower states, in our DFT code, 3 runs (168 to 169 atoms): 52 to 56 s each on one H200.", "HSE06 relaxation and single point, in our DFT code, 3 runs (168 to 169 atoms): 25 to 28 s each on one H200.", "r²SCAN force constants by finite differences, in our DFT code, 3 runs (169 atoms): 297 to 592 s each on 8 vCPUs (AMD EPYC, Intel Xeon).", "the molecule H₂ in each method, in our DFT code (2 atoms): 44 s on one H200.", "rough r²SCAN relaxations of a search, in our DFT code, 26 runs (168 to 169 atoms): 244 to 2,011 s each on 4 vCPUs (AMD EPYC, Intel Xeon).", "single points in HSE06, DD-PBE0, HISS, with the search for lower states, in our DFT code (169 atoms): 51 s on one H100.", "HSE06 relaxation and single point, in our DFT code (169 atoms): 30 s on one H100.", "single points in r²SCAN, HSE06, DD-PBE0, HISS, with the search for lower states, in our DFT code (168 atoms): 128 s on one H200.", "single points in HSE06, with the search for lower states, in our DFT code (168 atoms): 43 s on one H200."]}